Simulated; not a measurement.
{"formula": "BiCr3(BO3)4", "space_group": "R32", "property": "effective masses", "method": {"name": "r²SCAN+U without spin–orbit coupling or phonons, as the bare bands' conductivity masses, averaged over each edge's carriers at 300 K", "program": "The DFT code and BoltzTraP2 26.3.1"}, "notes": ["A carrier's mass is the harmonic mean over directions.", "The distance to the next band is the least at one k-point, among the states within 0.1 eV of the edge.", "A density-of-states mass is that of one band with both spins which would hold as many carriers.", "Spin–orbit coupling on its heavy atoms can change the masses markedly.", "The moments are held in their order, which a real crystal may have lost at 300 K. Another order, even of nearly the same energy, can halve or double a heavy mass.", "These masses can depend strongly on the U, and with the same U two codes differed by a quarter in one of our tests. Real carriers in such a crystal may hop as small polarons, which are left out.", "Coordinates of k are in the reciprocal axes of the conventional cell.", "The remaining notes are on the crystal's structure and ground state.", "In our tests on oxides, the gap in r²SCAN with a U missed measured ones by 0.5 eV on average, and was about as often too wide as too narrow.", "With spin–orbit coupling a gap in r²SCAN+U is usually too narrow, so it needn't be nearer the real one than the gap without.", "r²SCAN+U can choose the wrong magnetic order, or give one to a crystal that really has none."], "caution": "Some of these results are doubtful; see the notes after them.", "values": {"electron_mass_mₑ": 3.4, "electron_masses_by_direction_mₑ": {"in the ab plane": 3.2, "along c": 4.2}, "electron_density_of_states_mass_mₑ": 4.4, "effective_density_of_conduction_states_at_300_K_per_cm3": 2.3e+20, "conduction_bottom_at": "zone-boundary point k = (0.5, 0, 0.5)", "distance_to_the_next_conduction_band_of_its_spin_eV": 0.02, "distance_to_the_conduction_bottom_of_the_other_spin_eV": 0.5, "hole_mass_mₑ": 1.6, "hole_masses_by_direction_mₑ": {"in the ab plane": 1.7, "along c": 1.4}, "hole_density_of_states_mass_mₑ": 0.92, "effective_density_of_valence_states_at_300_K_per_cm3": 2.2e+19, "valence_top_at": "zone-boundary point k = (0, 1, 0.5)", "distance_to_the_next_valence_band_of_its_spin_eV": 0.19, "distance_to_the_valence_top_of_the_other_spin_eV": 0.82}, "structure": {"cell": {"a": 9.535, "c": 7.522}, "sites": [["Bi", "3a", 0, 0, 0], ["Cr", "9d", 0.5562, 0, 0], ["B", "3b", 0, 0, 0.5], ["B", "9e", 0.4431, 0, 0.5], ["O", "9e", 0.5879, 0, 0.5], ["O", "9e", 0.8552, 0, 0.5], ["O", "18f", 0.03, 0.218, 0.185]], "relaxed_in": "r²SCAN+U (U = 1 eV on Cr)", "starting_structure": "a calculated one from the Alexandria database"}, "ground_state": {"method": "r²SCAN+U", "program": "dft", "energy_above_hull_meV_per_atom": 7, "magnetic_order": "ferromagnetic"}, "notes_on_the_results": {"on_the_method": {"known_error": "We have no test on magnets or on bands as narrow as its electrons', whose masses depend strongly on the functional and the U, and whose real carriers often hop as small polarons."}}, "run_times": {"this_property": ["r²SCAN+U single point with band energies, 5 runs (20 atoms, 256 k-points, spin-polarised): from 18 s (bands at 44 k-points) to 57 s (bands at 256 k-points) on 16 vCPUs (AMD EPYC), summing to 3.4 min.", "BoltzTraP2, band interpolation and Boltzmann transport (20 atoms, 8 bands, 311 irreducible k-points): 7 s on 4 vCPUs (AMD EPYC).", "Together these used 55 vCPU-minutes."]}}